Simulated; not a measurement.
{"formula": "BaSrCu2Ge2", "space_group": "P-3m1", "property": "Bader charges", "method": {"name": "r²SCAN, with Bader's analysis of the density", "program": "our DFT code", "known_error": "In our tests on over 100 crystals, our DFT code's and VASP's mean charges of an element differed by 0.01 e in the median, and by about 0.3 e at most, in perchlorates, where our DFT code's match a calculation with all the electrons."}, "notes": ["A Bader charge is not an oxidation state: in a salt it's usually smaller, and in an alloy it also counts how the atoms share the space.", "Our own script averages the atoms' charges, and gives any maximum of the density on a bond between two like atoms of a non-metal or metalloid to those atoms.", "Electrons between the atoms, as in an electride, count as an atom's unless the density has a maximum there."], "structure": {"cell": {"a": 4.22, "c": 9.58}, "sites": [["Ba", "1a", 0, 0, 0], ["Sr", "1b", 0, 0, 0.5], ["Cu", "2d", "1/3", "2/3", 0.2623], ["Ge", "2d", "1/3", "2/3", 0.7407]], "relaxed_in": "r²SCAN", "starting_structure": "a calculated one from the Alexandria database"}, "values": {"mean_charges_e": {"Ba": 1.24, "Sr": 1.4, "Cu": -0.39, "Ge": -0.93}, "mean_basin_volumes_Å3": {"Ba": 28.1, "Sr": 19.9, "Cu": 20.7, "Ge": 29.2}}, "ground_state": {"method": "r²SCAN", "program": "our DFT code", "energy_above_hull_meV_per_atom": 46, "magnetic_order": "none"}, "run_times": {"this_property": ["Our DFT code, r²SCAN single point with Bader charges (6 atoms, 576 k-points): 15 s on 4 vCPUs (AMD EPYC)."]}}